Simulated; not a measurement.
{"formula": "C18H18ClNO", "space_group": "P-1", "property": "Bader charges", "method": {"name": "r²SCAN+rVV10, with Bader's analysis of the density", "program": "our DFT code", "known_error": "In our tests on over 100 crystals, our DFT code's and VASP's mean charges of an element differed by 0.01 e in the median, and by about 0.3 e at most, in perchlorates, where our DFT code's match a calculation with all the electrons."}, "notes": ["Sites are numbered by element in the order of the structure's list, and are given only where an element's atoms differ by 0.05 e or more.", "A Bader charge is not an oxidation state: in a salt it's usually smaller, and in an alloy it also counts how the atoms share the space.", "Our own script averages the atoms' charges, and gives any maximum of the density on a bond between two like atoms of a non-metal or metalloid to those atoms.", "The remaining notes are on the crystal's structure and ground state.", "In a crystal of molecules, the gap in r²SCAN+rVV10 was typically 35 to 45% narrower than by G₀W₀ in our tests."], "structure": {"cell": {"a": 5.7, "b": 10.126, "c": 13.181, "alpha": 77.56, "beta": 86.25, "gamma": 77.4}, "sites": [["C", "2i", 0.0112, 0.2219, 0.4021], ["C", "2i", 0.0311, 0.8647, 0.6715], ["C", "2i", 0.069, 0.0832, 0.1515], ["C", "2i", 0.1246, 0.143, 0.2305], ["C", "2i", 0.1822, 0.1657, 0.4784], ["C", "2i", 0.204, 0.0893, 0.0596], ["C", "2i", 0.2377, 0.5538, 0.7858], ["C", "2i", 0.2367, 0.2373, 0.5527], ["C", "2i", 0.2952, 0.5775, 0.6799], ["C", "2i", 0.2992, 0.5513, 0.2826], ["C", "2i", 0.3198, 0.2077, 0.2159], ["C", "2i", 0.3539, 0.1831, 0.7405], ["C", "2i", 0.3597, 0.5719, 0.1773], ["C", "2i", 0.3963, 0.1559, 0.045], ["C", "2i", 0.4105, 0.4792, 0.8577], ["C", "2i", 0.4292, 0.1622, 0.631], ["C", "2i", 0.4542, 0.2143, 0.1236], ["C", "2i", 0.4733, 0.4764, 0.3538], ["H", "2i", -0.001, 0.9723, 0.6287], ["H", "2i", 0.0841, 0.9662, 0.8385], ["H", "2i", 0.0565, 0.5912, 0.8123], ["H", "2i", 0.0822, 0.5995, 0.5496], ["H", "2i", 0.1196, 0.5923, 0.3094], ["H", "2i", 0.1587, 0.0431, -0.0014], ["H", "2i", 0.2202, 0.8371, 0.6935], ["H", "2i", 0.1857, 0.1492, 0.7643], ["H", "2i", 0.2759, 0.0597, 0.4819], ["H", "2i", 0.3236, 0.2919, 0.7441], ["H", "2i", 0.3647, 0.2557, 0.2761], ["H", "2i", 0.3648, 0.4596, 0.9398], ["H", "2i", 0.408, 0.7968, 0.3935], ["H", "2i", 0.3963, 0.7337, 0.8873], ["H", "2i", 0.4266, 0.4578, 0.4359], ["H", "2i", 0.4743, 0.0522, 0.629], ["H", "2i", 0.4994, 0.1628, 0.9727], ["H", "2i", 0.4917, 0.1242, 0.796], ["O", "2i", 0.1321, 0.3588, 0.5559], ["N", "2i", 0.1198, 0.6492, 0.6051], ["Cl", "2i", 0.1436, 0.6657, 0.0872]], "relaxed_in": "r²SCAN+rVV10", "starting_structure": "a measured one from the Crystallography Open Database"}, "values": {"mean_charges_e": {"C": 0.08, "H": 0.08, "O": -1.23, "N": -1.35, "Cl": -0.26}, "charges_of_unlike_sites_e": {"C1": 0.51, "C2": 0.01, "C3": -0.05, "C4": -0.03, "C5": -0.06, "C6": -0.04, "C7": -0.02, "C8": 0.9, "C9": 0.38, "C10": 0.0, "C11": -0.06, "C12": -0.01, "C13": 0.03, "C14": -0.04, "C15": 0.01, "C16": 0.0, "C17": -0.05, "C18": -0.02, "H1": 0.05, "H2": 0.05, "H3": 0.08, "H4": 0.52, "H5": 0.13, "H6": 0.05, "H7": 0.04, "H8": -0.01, "H9": 0.03, "H10": 0.03, "H11": 0.05, "H12": 0.08, "H13": 0.02, "H14": 0.06, "H15": 0.09, "H16": 0.0, "H17": 0.06, "H18": 0.02}, "mean_basin_volumes_Å3": {"C": 10.2, "H": 6.2, "O": 16.3, "N": 13.7, "Cl": 30.2}}, "ground_state": {"method": "r²SCAN+rVV10", "program": "our DFT code", "energy_above_hull_meV_per_atom": 192, "magnetic_order": "none"}, "run_times": {"this_property": ["Our DFT code, r²SCAN+rVV10 single point with Bader charges (78 atoms, 72 k-points): 43 s on 16 vCPUs (AMD EPYC)."]}}